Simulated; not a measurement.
{"title": "Selective deposition: HfCl₄ [hafnium tetrachloride] on a layer of the inhibitor Hthd [2,2,6,6-tetramethyl-3,5-heptanedione (enol)] on amorphous SiO₂ with 4.1 OH per nm²", "layer": {"each_molecule_binds_by": "Hthd + OH* → C₁₁H₁₉O₂* + H₂O", "molecules_in_the_full_cell": 2, "molecules_per_nm2": 1.4, "note": "The layer is taken as given here, whether or not it would form and last at a process's temperature."}, "notation": "A star marks what is bound to the surface, and an inhibitor's group is written as its formula in square brackets.", "series": [{"series": "Selective deposition: HfCl₄ [hafnium tetrachloride] on a layer of Hthd [2,2,6,6-tetramethyl-3,5-heptanedione (enol)] on each surface", "what_changes": "the surface"}, {"series": "Selective deposition: each precursor on a layer of Hthd [2,2,6,6-tetramethyl-3,5-heptanedione (enol)] on amorphous SiO₂ with 4.1 OH per nm²", "what_changes": "the precursor"}, {"series": "Selective deposition: HfCl₄ [hafnium tetrachloride] on a layer of each inhibitor on amorphous SiO₂ with 4.1 OH per nm²", "what_changes": "the inhibitor"}], "method": {"slab": "The slab was cut from a glass that the learned potential PET-MAD-S 1.6 quenched from the melt, and that r²SCAN+rVV10 relaxed to zero stress. Its lower part is held, and the cut bonds there are capped with H or OH. That potential chose which silanols to condense, and annealed the top, and r²SCAN+rVV10 then chose among several forms. Learned potentials proposed the layer's packing. For this record DFT relaxed all but the 34 held atoms of the slab's 161 (Si₂₉C₂₂H₄₈O₆₂), in a periodic cell of 12.05 by 12.04 Å at 91° (1.45 nm²) that is 30 Å high. Those atoms and that height are the full layer's.", "dft": "Plane-wave PAW DFT, with a cutoff of 540 eV (around which the plane waves fade out), the Γ point alone, Gaussian smearing of 0.01 eV and a dipole correction. Each gas is one molecule in a box, at the same cutoff. Structures were converged on r²SCAN+rVV10's own forces, to 0.05 eV/Å, or at worst 0.1, unless a doubt says otherwise, by our optimiser, in which a learned potential only chooses the next point. Each energy is then a single point with a search for lower electronic states, magnetic ones included. The values in HSE06-D3(BJ), optB88-vdW, rev-vdW-DF2 and ωB97M-V are such single points on r²SCAN+rVV10's structures, and not those methods' own minima or saddles.", "search": "The structures were proposed by the potential PET-MAD (PET-MAD-S 1.6, learned from r²SCAN without spin), with D3(BJ) added. For binding, the whole precursor was dropped on the layer from up to 32 starts, and the lowest were briefly annealed with the layer. A reaction's own start counts as bound too, unless the potential's way in to it has a hump that would hinder it. A lower start behind such a hump is noted, or listed as a reaction if it binds by over 1.8 eV. Each search's energies count from the lowest, in DFT, of a few forms of the layer alone, among them any lower one that it had itself made. These reactions were searched, unless a note says otherwise: the sort that is fastest on the clean face and up to two others, at the roomiest places that the layer leaves, and the likeliest of a few sorts of attack on the inhibitor. For each, the precursor was lowered into the layer from up to 32 starts, held with its bonds half made, and annealed. The lowest structures were climbed to saddles, or scanned along those bonds. Where the top was low, the precursor was also drawn back out by stages, to look for a higher point on its way in. DFT then converged the best path's top and its products, but didn't follow the path between them. A saddle has a negative curvature in DFT along the reacting bonds, and may have soft unstable motions besides. Where none was reached, the top is a structure that springs held, without the springs' energy, which can lie above or below the true saddle. Where the way in has a top too, the values are for the one whose free energy at 500 K is estimated to be higher, and each rate takes whichever is higher by its own method and temperature. A second learned potential also annealed some of the best structures, and its structure is used where DFT found that clearly lower. A lower pose or path, or another reaction altogether, may exist.", "states": "All of these are r²SCAN+rVV10's, unless a key names another method. An atom's number is its place in the cell, and a bonded neighbour is any atom within about 1.3 times the sum of the covalent radii, which at a saddle can be a mere contact. Energies count from the surface before the step, with any arriving gas far away. A slab's gap and edges are those of the whole thin slab at its k-points, surface states and underside included, so they aren't the material's own. The dipole is the whole cell's, and is positive where its positive end is on top. The room above a site is the mean distance to the inhibitors' nearest heavy atom from points 1.5, 3 and 4.5 Å above it, each counted up to 6 Å. Positions are those of the precursor and the atoms that hold it, with the vacuum along +z.", "rates": "Rates are by transition-state theory, from each named method's energies on r²SCAN+rVV10's structures, with a value for each temperature. The spread is the range of the methods' logarithms. rev-vdW-DF2 and optB88-vdW are close kin, so their agreement shows little. Gases are ideal, with their translation, rigid rotation, symmetry number and spin. Calculated vibrations are r²SCAN+rVV10's harmonic ones, of the whole molecule and of the surface's light atoms that it engages. A small imaginary one counts as real, and any under 50 cm⁻¹ is raised to that. Vibrations from the clean face are r²SCAN+rVV10's harmonic ones for the same sort of state without the inhibitor, so they leave out any entropy that crowding takes. Estimated vibrations come from a rule of ours, which turns a gas's rigid motions into soft vibrations and is fitted to calculated ones, so their prefactors are only typical ones. On 919 calculated states, most of them outside that fit, it misses the free energy's thermal part by 12% on average (about 13-fold in a rate at 280 °C), and by far more with bulky ligands, so it's shifted to match a like calculated state where there is one. Every site is taken to cover 0.2 nm², to match the calculated one, to ignore its neighbours and to trap each molecule that strikes it while it's empty. Desorption follows from that by detailed balance. “At once” marks a constant over kT/h, about 10¹³ s⁻¹, where this theory fails and no spread is given. A reaction's rate is how fast an unreacted site is converted for good, if that were its only reaction. A product can fall back until its by-product leaves, or until a further step uses it up, which is assumed to take a second. Only the time that a site spends unreacted is counted, so a rate can exceed that step's. The rate includes the wait for a molecule, so it can't exceed the collisions, and methods that all reach that limit may still differ on the barrier. Tunnelling, other conformers and a weakly bound molecule's free gliding are left out, so the spread isn't the whole error. These are single steps on an ideal face, and not rates of growth."}, "known_errors": ["This method's transition states missed our check against measurements: r²SCAN+rVV10 put 18 of 19, mostly of small molecules on silicon and metals, lower against the gas than experiments do, and was off by 0.38 eV on average (76% of their mean size, or 3.7 decades in a rate at 250 °C), and rev-vdW-DF2 by 0.30 eV (59%). A second check judged r²SCAN+rVV10's mean errors by pass marks that we fixed beforehand. Its measurements are mostly of small molecules, and its desorptions mostly of weakly bound ones, near 200 K. The 55 free-energy barriers to desorption from metals were 22% off, mostly too high, which passes, but is no better than guessing one value for all (rev-vdW-DF2 was 30% off, mostly too low, and misses). Without Au and Ag r²SCAN+rVV10's error is 32%, which would miss. The 31 on bare oxides and graphite were 18% off, which passes (rev-vdW-DF2 was 29% off, and misses). The 20 prefactors of desorption were 1.5 decades off, mostly too high, which only just passes, but is no better than guessing one value for all. The 16 free-energy barriers to a first reaction on metals were 26% off, mostly too low, which misses (rev-vdW-DF2 was 26% off, mostly too low, and misses). The 14 free-energy barriers to a layer's decomposition on metals were 51% off, mostly too high, which misses, and is no better than guessing one value for all (rev-vdW-DF2 was 50% off, and misses). The worst was four times too high, in a perfect layer that left its fragments no free site, and 3 more layers gave no value. The 10 chances that a precursor reacts at a collision were 4.2 decades off, too high in 8, which misses, and is no better than guessing one value for all (rev-vdW-DF2 was 4.0 decades off, too high in 8, and misses). About half of those references are our estimates from the dose that saturates a face, whereas the calculation is for its best site. The 12 chances that H₂ or CH₄ reacts at a collision with a metal were 1.6 decades off, too high in 12, which passes (rev-vdW-DF2 was 1.0 decades off, too high in 10, and passes). The 43 full layers' densities were 27% off, which misses. On metals the outcome was right for 42 of 43 molecules that react on heating, and 18 of 27 that leave whole, which misses. Another 5 of its slowest cases hadn't ended. No rate was checked for a precursor of Mo, Ru or Hf, on a native oxide, or for any precursor on a layer.", "The layer is one packing in a small periodic cell, on an ideal slab, and a missing molecule repeats in every cell. A real layer has a range of gaps, and boundaries and dirt, and can spread aside to make room. A co-reactant can also change it, as by hydrolysing a silane's remaining ligands. So these numbers don't say whether a real film grows. No barrier in a layer has been checked against a measurement.", "Forty cases on layers were searched again, from another seed and with twice the effort. In r²SCAN+rVV10, 76 bound states moved by 0.06 eV on average (5% of the binding), and three were lower by 0.2 to 0.9 eV. 126 reactions' tops moved by 0.15 eV (13% of their mean distance from the gas's level): 12 were lower by 0.2 to 1.3 eV, and 14 higher by 0.2 to 1.0. So the fastest rate at 250 °C moved over a hundredfold on 17 of 75 faces. Both searches share their potentials and their rules for sites, and can miss the same path.", "Outside the rates, energies are electronic ones, extrapolated to no smearing, with no zero-point, thermal or entropy terms and no spin–orbit coupling. They hold for this slab and coverage, and the slab's size wasn't varied for this case.", "These are calculated steps on ideal slabs, and no forecast of whether or where a film grows, even where the methods agree. A rule that we built on such steps called 22 of 50 published cases of selective deposition rightly (44%), where always saying “no selectivity” gets 25.", "The SiO₂ slab isn't in its lowest form. The values here count from the slab as it was prepared, unless they say otherwise."], "doubts": ["This is one patch of 1.5 nm² of one glass, whose sites differ from each other and from other patches'. It has strained small rings, and hollows about 5 Å deep."], "on_the_full_layer": {"the_layer_alone": {"room_above_the_roomiest_site_Å": 3.7, "gap_eV": {"r²SCAN+rVV10": 3.52, "HSE06-D3(BJ)": 4.46}, "band_edges_from_the_vacuum_eV": {"r²SCAN+rVV10": {"highest_filled": -5.94, "lowest_empty": -2.42}, "HSE06-D3(BJ)": {"highest_filled": -6.48, "lowest_empty": -2.01}}, "dipole_e_Å": 0.62}, "binding": {"value": {"quantity": "adsorption energy of the whole precursor, which is negative where it binds", "eV": {"r²SCAN+rVV10": -1.02, "HSE06-D3(BJ)": -1.08, "optB88-vdW": -1.1, "rev-vdW-DF2": -0.82, "ωB97M-V": -1.13}, "agreement": "The slab's 5 methods with dispersion agree on the sign, and span 0.31 eV, or 30% of r²SCAN+rVV10's value."}, "held_by": "bonding of its Hf to an inhibitor's O and hydrogen bonding of its Cl to the face's H", "shortest_distances_Å": {"its Cl to the face's H": 2.21, "its Hf to an inhibitor's O": 2.08}, "height_of_its_Hf_above_the_undisturbed_layer's_highest_heavy_atom_Å": -1.0, "bader_charge_of_the_bound_molecule_e": -0.1, "notes_on_the_results": {"doubts": ["The search met a form of the layer that lies 0.32 eV below the one that it was given, and its energies count from that."]}}, "reactions": [{"sort": "exchange of its Cl with the face's O–H", "equation": "O–H* + HfCl₄ → O–HfCl₃* + HCl"}, {"sort": "an attack at the O that anchors the inhibitor, with a ligand going to the face's Si", "equation": "[C₁₁H₁₉O₂]* + HfCl₄ → Cl* + [C₁₁H₁₉O₂]HfCl₃"}], "rates": {"celsius": [150, 250, 350], "gas_pressure_Pa": 10, "log10_collisions_with_a_site_per_second": [4.2, 4.1, 4.1], "the_whole_molecule": {"vibrations": "estimated", "entropy_of_adsorption_J_per_mol_K_at_250_C_and_1_bar": -197, "desorption": {"log10_prefactor_per_second_at_250_C": 18.2, "arrhenius_activation_energy_eV_at_250_C": {"r²SCAN+rVV10": 1.01, "rev-vdW-DF2": 0.81, "optB88-vdW": 1.09, "HSE06-D3(BJ)": 1.07, "ωB97M-V": 1.12}, "log10_rate_constant_per_second": {"r²SCAN+rVV10": [6.1, 8.4, 10.0], "rev-vdW-DF2": [8.5, 10.4, 11.6], "optB88-vdW": [5.2, 7.7, 9.4], "HSE06-D3(BJ)": [5.5, 7.9, 9.6], "ωB97M-V": [4.9, 7.4, 9.2], "spread": [3.6, 3.0, 2.4]}}, "log10_share_of_sites_taken_if_it_did_not_react": {"r²SCAN+rVV10": [-1.9, -4.3, -5.9], "rev-vdW-DF2": [-4.4, -6.3, -7.6], "optB88-vdW": [-1.1, -3.6, -5.3], "HSE06-D3(BJ)": [-1.3, -3.8, -5.5], "ωB97M-V": [-0.8, -3.3, -5.1], "spread": [3.6, 3.0, 2.5]}}, "reactions": [{"equation": "O–H* + HfCl₄ → O–HfCl₃* + HCl"}, {"equation": "[C₁₁H₁₉O₂]* + HfCl₄ → Cl* + [C₁₁H₁₉O₂]HfCl₃, where the inhibitor's group is in square brackets", "vibrations": "estimated", "over_its_transition_state_from_the_bound_molecule": {"log10_prefactor_per_second_at_250_C": 13.1, "log10_rate_constant_per_second": {"r²SCAN+rVV10": [-14.9, -9.6, -5.9], "rev-vdW-DF2": [-14.5, -9.2, -5.6], "optB88-vdW": [-14.7, -9.4, -5.8], "HSE06-D3(BJ)": [-15.2, -9.8, -6.1], "ωB97M-V": [-14.5, -9.2, -5.7], "spread": [0.7, 0.6, 0.5]}}, "log10_rate_per_site_per_second_if_it_were_the_only_reaction": {"r²SCAN+rVV10": [-16.9, -13.9, -11.8], "rev-vdW-DF2": [-18.8, -15.5, -13.2], "optB88-vdW": [-15.8, -13.0, -11.1], "HSE06-D3(BJ)": [-16.5, -13.6, -11.6], "ωB97M-V": [-15.3, -12.6, -10.7], "spread": [3.5, 2.9, 2.5]}}]}}, "on_the_layer_with_one_molecule_missing": {"the_layer_alone": {"room_above_the_roomiest_site_Å": 4.8, "gap_eV": {"r²SCAN+rVV10": 3.83, "HSE06-D3(BJ)": 4.73}, "band_edges_from_the_vacuum_eV": {"r²SCAN+rVV10": {"highest_filled": -6.64, "lowest_empty": -2.8}, "HSE06-D3(BJ)": {"highest_filled": -7.16, "lowest_empty": -2.42}}, "dipole_e_Å": 0.22}, "binding": {"value": {"quantity": "adsorption energy of the whole precursor, which is negative where it binds", "eV": {"r²SCAN+rVV10": -1.45, "HSE06-D3(BJ)": -1.55, "optB88-vdW": -1.48, "rev-vdW-DF2": -1.19, "ωB97M-V": -1.57}, "agreement": "The slab's 5 methods with dispersion agree on the sign, and span 0.38 eV, or 26% of r²SCAN+rVV10's value."}, "held_by": "bonding of its Hf to the face's O and hydrogen bonding of its Cl to the face's H", "shortest_distances_Å": {"its Cl to the face's H": 2.27, "its Hf to the face's O": 2.26}, "height_of_its_Hf_above_the_undisturbed_layer's_highest_heavy_atom_Å": -2.3, "bader_charge_of_the_bound_molecule_e": -0.07}, "reactions": [{"sort": "exchange of its Cl with the face's O–H", "equation": "O–H* + HfCl₄ → O–HfCl₃* + HCl", "outcome": "DFT converged a saddle, which in the learned potential leads from the whole precursor to the products. On the way in between the inhibitors, the potential found no hump that lay above both its own top of the reaction and a level 1.1 eV under the gas.", "values": [{"quantity": "energy of the saddle, from the layer and the gas apart", "eV": {"r²SCAN+rVV10": -0.97, "HSE06-D3(BJ)": -1.03, "optB88-vdW": -1.04, "rev-vdW-DF2": -0.78, "ωB97M-V": -0.98}, "agreement": "The slab's 5 methods with dispersion agree on the sign, and span 0.26 eV, or 27% of r²SCAN+rVV10's value."}, {"quantity": "barrier, from the bound precursor to the saddle", "eV": {"r²SCAN+rVV10": 0.48, "HSE06-D3(BJ)": 0.52, "optB88-vdW": 0.44, "rev-vdW-DF2": 0.42, "ωB97M-V": 0.59}, "agreement": "The slab's 5 methods with dispersion span 0.17 eV, or 35% of r²SCAN+rVV10's value."}, {"quantity": "that top less the same reaction's on the clean face, each from its own reactants apart, in its own cell and at its own best site, which needn't be the same one", "eV": {"r²SCAN+rVV10": -0.24, "HSE06-D3(BJ)": -0.3, "optB88-vdW": -0.35, "rev-vdW-DF2": -0.31, "ωB97M-V": -0.26}, "agreement": "The slab's 5 methods with dispersion agree on the sign, and span 0.11 eV, or 46% of r²SCAN+rVV10's value."}, {"quantity": "reaction energy with all the products on the surface, from the layer and the gas apart", "eV": {"r²SCAN+rVV10": -1.03, "HSE06-D3(BJ)": -1.14, "optB88-vdW": -1.16, "rev-vdW-DF2": -0.87, "ωB97M-V": -1.12}, "agreement": "The slab's 5 methods with dispersion agree on the sign, and span 0.29 eV, or 28% of r²SCAN+rVV10's value."}, {"quantity": "reaction energy with its last product in the gas, from the layer and the gas apart", "eV": {"r²SCAN+rVV10": -0.65, "HSE06-D3(BJ)": -0.78, "optB88-vdW": -0.73, "rev-vdW-DF2": -0.53, "ωB97M-V": -0.77}, "agreement": "The slab's 5 methods with dispersion agree on the sign, and span 0.25 eV, or 38% of r²SCAN+rVV10's value."}], "states": [{"state": "the reaction's top", "energy_eV": -0.97, "lengths_Å": {"H97–Cl134": 1.4, "Hf132–O96": 2.04, "O96–H97": 1.43, "Hf132–Cl134": 2.85}, "height_of_its_Hf_above_the_undisturbed_layer's_highest_heavy_atom_Å": -2.4, "bonded_neighbours_Å": {"O96": "Si74 1.62, Hf132 2.04", "H97": "Cl134 1.40", "Hf132": "O96 2.04, O92 2.29, Cl133 2.32, Cl136 2.34, Cl135 2.39, Cl134 2.85", "Cl134": "H97 1.40, Hf132 2.85"}, "bader_charges_e": {"O96": -1.48, "H97": 0.47, "Hf132": 2.55, "Cl134": -0.52}, "gap_eV": {"r²SCAN+rVV10": 3.85, "HSE06-D3(BJ)": 4.74}, "dipole_e_Å": -0.22}, {"state": "the products on the surface", "energy_eV": -1.03, "lengths_Å": {"H97–Cl134": 1.3, "Hf132–O96": 1.95, "O96–H97": 1.84, "Hf132–Cl134": 4.04}, "height_of_its_Hf_above_the_undisturbed_layer's_highest_heavy_atom_Å": -2.5, "bonded_neighbours_Å": {"O96": "Si74 1.62, Hf132 1.95", "H97": "Cl134 1.30", "Hf132": "O96 1.95, O92 2.29, Cl133 2.31, Cl136 2.34, Cl135 2.39", "Cl134": "H97 1.30"}, "bader_charges_e": {"O96": -1.48, "H97": 0.37, "Hf132": 2.54, "Cl134": -0.39}, "gap_eV": {"r²SCAN+rVV10": 3.82, "HSE06-D3(BJ)": 4.71}, "dipole_e_Å": -0.25}, {"state": "the surface without what leaves", "energy_eV": -0.65, "lengths_Å": {"Hf132–O96": 1.92}, "height_of_its_Hf_above_the_undisturbed_layer's_highest_heavy_atom_Å": -2.4, "bonded_neighbours_Å": {"O96": "Si74 1.61, Hf132 1.92", "Hf132": "O96 1.92, O92 2.31, Cl133 2.33, Cl136 2.34, Cl135 2.39"}, "bader_charges_e": {"O96": -1.47, "Hf132": 2.54}, "gap_eV": {"r²SCAN+rVV10": 3.84, "HSE06-D3(BJ)": 4.73}, "dipole_e_Å": -0.15}], "positions_Å": {"the reaction's top": "Si74 7.27 2.06 14.80; O92 7.45 5.88 15.64; O96 7.06 3.09 16.03; H97 8.07 3.33 17.02; Hf132 5.99 4.61 16.86; Cl133 4.37 4.87 15.22; Cl134 8.49 4.09 18.13; Cl135 5.96 6.69 18.04; Cl136 4.84 3.33 18.44"}}, {"sort": "an attack at the O that anchors the inhibitor, with a ligand going to the face's Si", "equation": "[C₁₁H₁₉O₂]* + HfCl₄ → Cl* + [C₁₁H₁₉O₂]HfCl₃*", "outcome": "Its products didn't keep their bonds as DFT relaxed them."}], "rates": {"celsius": [150, 250, 350], "gas_pressure_Pa": 10, "log10_collisions_with_a_site_per_second": [4.2, 4.1, 4.1], "the_whole_molecule": {"vibrations": "estimated", "entropy_of_adsorption_J_per_mol_K_at_250_C_and_1_bar": -187, "desorption": {"log10_prefactor_per_second_at_250_C": 17.7, "arrhenius_activation_energy_eV_at_250_C": {"r²SCAN+rVV10": 1.46, "rev-vdW-DF2": 1.2, "optB88-vdW": 1.48, "HSE06-D3(BJ)": 1.56, "ωB97M-V": 1.58}, "log10_rate_constant_per_second": {"r²SCAN+rVV10": [0.3, 3.6, 5.9], "rev-vdW-DF2": [3.4, 6.1, 8.0], "optB88-vdW": [0.0, 3.4, 5.7], "HSE06-D3(BJ)": [-0.9, 2.7, 5.1], "ωB97M-V": [-1.1, 2.5, 4.9], "spread": [4.5, 3.6, 3.1]}}, "log10_share_of_sites_taken_if_it_did_not_react": {"r²SCAN+rVV10": [0.0, -0.1, -1.8], "rev-vdW-DF2": [-0.1, -2.0, -3.9], "optB88-vdW": [0.0, -0.1, -1.6], "HSE06-D3(BJ)": [0.0, 0.0, -1.0], "ωB97M-V": [0.0, 0.0, -0.9], "spread": [0.1, 2.0, 3.0]}}, "reactions": [{"equation": "O–H* + HfCl₄ → O–HfCl₃* + HCl", "vibrations": "calculated and from the clean face and estimated", "over_its_transition_state_from_the_bound_molecule": {"log10_prefactor_per_second_at_250_C": 13.1, "arrhenius_activation_energy_eV_at_250_C": {"r²SCAN+rVV10": 0.47, "rev-vdW-DF2": 0.41, "optB88-vdW": 0.43, "HSE06-D3(BJ)": 0.51, "ωB97M-V": 0.59}, "log10_rate_constant_per_second": {"r²SCAN+rVV10": [7.5, 8.5, 9.3], "rev-vdW-DF2": [8.3, 9.2, 9.8], "optB88-vdW": [8.0, 9.0, 9.7], "HSE06-D3(BJ)": [7.0, 8.2, 9.0], "ωB97M-V": [6.2, 7.5, 8.4], "spread": [2.1, 1.7, 1.4]}}, "log10_reverse_rate_constant_per_second": {"r²SCAN+rVV10": [12.7, 12.8, 12.8], "rev-vdW-DF2": [12.4, 12.5, 12.6], "optB88-vdW": [12.0, 12.2, 12.3], "HSE06-D3(BJ)": [12.2, 12.3, 12.4], "ωB97M-V": [11.7, 11.9, 12.1], "spread": [1.0, 0.9, 0.7]}, "desorption_of_its_by_product": {"log10_prefactor_per_second_at_250_C": 15.6, "arrhenius_activation_energy_eV_at_250_C": {"r²SCAN+rVV10": 0.3, "optB88-vdW": 0.35, "HSE06-D3(BJ)": 0.28, "ωB97M-V": 0.27}, "log10_rate_constant_per_second": {"r²SCAN+rVV10": [12.0, 12.7, "at once"], "rev-vdW-DF2": [12.5, "at once", "at once"], "optB88-vdW": [11.4, 12.2, 12.8], "HSE06-D3(BJ)": [12.3, 12.9, "at once"], "ωB97M-V": [12.3, 13.0, "at once"], "spread": [1.1, null, null]}}, "log10_chance_that_a_colliding_molecule_reacts_before_it_leaves": {"r²SCAN+rVV10": [0.0, 0.0, 0.0], "rev-vdW-DF2": [0.0, 0.0, 0.0], "optB88-vdW": [0.0, 0.0, 0.0], "HSE06-D3(BJ)": [0.0, 0.0, 0.0], "ωB97M-V": [0.0, 0.0, 0.0], "spread": [0.0, 0.0, 0.0]}, "log10_rate_per_site_per_second": {"r²SCAN+rVV10": [4.2, 4.1, 4.1], "rev-vdW-DF2": [4.2, 4.1, 4.1], "optB88-vdW": [4.2, 4.1, 4.1], "HSE06-D3(BJ)": [4.2, 4.1, 4.1], "ωB97M-V": [4.2, 4.1, 4.1], "spread": [0.0, 0.0, 0.0]}}]}}, "run_times": ["annealing of the layer with the learned potential PET-MAD and D3(BJ), 2 runs (131 to 161 atoms): 263 to 1,210 s each on 16 vCPUs (Intel Xeon).", "search for the precursor's poses on the layer with the learned potential PET-MAD and D3(BJ), 2 runs (136 to 166 atoms): 581 to 663 s each on 16 vCPUs (AMD EPYC).", "search for the precursor's reaction in the layer with the learned potential PET-MAD and D3(BJ), 4 runs (136 to 166 atoms): 2,963 to 3,472 s each on 16 vCPUs (AMD EPYC).", "r²SCAN+rVV10 relaxation of a molecule in the DFT code, with the learned potential PET-MAD choosing the steps, 2 runs (2 to 5 atoms): 15 to 19 s each on 8 vCPUs (AMD EPYC).", "r²SCAN+rVV10 single point of a molecule in the DFT code, with a search for lower electronic states, 2 runs (2 to 5 atoms): 16 to 35 s each on 8 vCPUs (AMD EPYC).", "r²SCAN+rVV10 relaxation, with the learned potential PET-MAD choosing the steps, 19 runs (130 to 166 atoms): 21 to 249 s each on 16 vCPUs (AMD EPYC, Intel Xeon).", "anneals by molecular dynamics, and relaxations with a learned potential, and not DFT, 5 runs (136 to 166 atoms): 68 to 195 s each on one shared H100.", "r²SCAN+rVV10 single point, with a search for lower electronic states, 14 runs (130 to 166 atoms): 56 to 271 s each on 16 vCPUs (AMD EPYC, Intel Xeon).", "r²SCAN+rVV10 search for a saddle in the DFT code, with the learned potential PET-MAD choosing the steps, 4 runs (136 to 166 atoms): 78 to 1,149 s each on 16 vCPUs (AMD EPYC, Intel Xeon).", "r²SCAN+rVV10 relaxation of a molecule in the DFT code, with the learned potential PET-MAD choosing the steps (36 atoms): 371 s on 16 vCPUs (Intel Xeon).", "r²SCAN+rVV10 single point of a molecule in the DFT code, with a search for lower electronic states (36 atoms): 55 s on 16 vCPUs (AMD EPYC).", "rev-vdW-DF2 single point, with a search for lower electronic states, 3 runs (130 to 161 atoms): 65 to 128 s each on 16 vCPUs (Intel Xeon).", "optB88-vdW single point, with a search for lower electronic states, 3 runs (130 to 161 atoms): 42 to 155 s each on 16 vCPUs (AMD EPYC, Intel Xeon).", "HSE06-D3(BJ) single point, with a search for lower electronic states, 3 runs (130 to 161 atoms): 193 to 243 s each on 16 vCPUs (AMD EPYC, Intel Xeon).", "ωB97M-V single point, with a search for lower electronic states, 3 runs (130 to 161 atoms): 595 to 986 s each on 16 vCPUs (AMD EPYC, Intel Xeon).", "rev-vdW-DF2 single point of a molecule in the DFT code, with a search for lower electronic states, 2 runs (2 to 5 atoms): 15 to 25 s each on 8 vCPUs (AMD EPYC).", "optB88-vdW single point of a molecule in the DFT code, with a search for lower electronic states, 2 runs (2 to 5 atoms): 11 to 25 s each on 8 vCPUs (AMD EPYC).", "HSE06-D3(BJ) single point of a molecule in the DFT code, with a search for lower electronic states, 2 runs (2 to 5 atoms): 14 to 31 s each on 8 vCPUs (AMD EPYC).", "ωB97M-V single point of a molecule in the DFT code, with a search for lower electronic states, 2 runs (2 to 5 atoms): 35 to 54 s each on 8 vCPUs (AMD EPYC).", "rev-vdW-DF2 single point of a molecule in the DFT code, with a search for lower electronic states (36 atoms): 34 s on 16 vCPUs (AMD EPYC).", "optB88-vdW single point of a molecule in the DFT code, with a search for lower electronic states (36 atoms): 161 s on 16 vCPUs (Intel Xeon).", "HSE06-D3(BJ) single point of a molecule in the DFT code, with a search for lower electronic states (36 atoms): 94 s on 16 vCPUs (AMD EPYC).", "ωB97M-V single point of a molecule in the DFT code, with a search for lower electronic states (36 atoms): 1,304 s on 16 vCPUs (Intel Xeon).", "rev-vdW-DF2 single points on 7 structures in the DFT code, with a search for lower electronic states (166 atoms): 846 s on 16 vCPUs (Intel Xeon).", "optB88-vdW single points on 7 structures in the DFT code, with a search for lower electronic states (166 atoms): 439 s on 16 vCPUs (AMD EPYC).", "HSE06-D3(BJ) single points on 7 structures in the DFT code, with a search for lower electronic states (166 atoms): 1,623 s on 16 vCPUs (AMD EPYC).", "a run of the DFT code that needed more memory (164 atoms): 2,991 s on 16 vCPUs (AMD EPYC).", "ωB97M-V single points on 7 structures in the DFT code, with a search for lower electronic states (166 atoms): 5,652 s on 32 vCPUs (AMD EPYC).", "r²SCAN+rVV10 force constants by finite differences in the DFT code, 4 runs (131 to 166 atoms): 728 to 2,716 s each on 16 vCPUs (AMD EPYC, Intel Xeon).", "r²SCAN+rVV10 force constants by finite differences in the DFT code (5 atoms): 127 s on 8 vCPUs (AMD EPYC).", "rev-vdW-DF2 single points on 4 structures in the DFT code, with a search for lower electronic states (136 atoms): 179 s on 16 vCPUs (AMD EPYC).", "optB88-vdW single points on 4 structures in the DFT code, with a search for lower electronic states (136 atoms): 579 s on 16 vCPUs (Intel Xeon).", "HSE06-D3(BJ) single points on 4 structures in the DFT code, with a search for lower electronic states (136 atoms): 2,874 s on 16 vCPUs (Intel Xeon).", "ωB97M-V single points on 4 structures in the DFT code, with a search for lower electronic states (136 atoms): 5,788 s on 16 vCPUs (Intel Xeon)."]}